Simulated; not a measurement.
{"formula": "MoS2", "space_group": "P6_3/mmc", "property": "a dopant's or impurity's charge states, levels and formation energy", "of": {"defect": "Al on Mo's site"}, "series": ["Guests on Mo's site in MoS2 (P6_3/mmc)", "Al on Mo's site in different crystals"], "results": {"r²SCAN+rVV10": {"method": {"name": "r²SCAN+rVV10 supercell at one k-point, searched from several starting structures in PBEsol, corrected for its size, and set against HSE06's band edges, with the energies of the states that are stable or nearly so from a larger supercell of 114 atoms at four k-points", "program": "VASP 6.6.1 for the supercells and the alignment of the band edges, and our DFT code for the host's permittivities, gap in HSE06 and competing phases, with our own scripts for the search, the relaxations and the size correction", "known_error": "As it's run here, 23 levels of single acceptors were 0.20 eV from measured ones on average, or 48% of their mean depth, and mostly too deep. It gave no value for 1 more, which may be the harder ones. The tests of the method as it's run here weren't blind: the calculation, and our rules for which values count, were refined after results on those cases had been seen, though nothing was fitted to them. With earlier builds and no larger supercell, a blind test missed our pass mark on 15 acceptors, whose depths were 0.20 eV from measured ones on average (75% of the mean depth), and mostly too large. Formation energies were checked only for 8 interstitial 3d metals in Si, and were 0.43 eV (16%) from measured ones on average, and mostly too low.", "formation_energies": "They are VASP's, all lowered by 0.01 eV, which is our DFT code's difference from it on single points at a charge of −1, each with its own elements. That is because VASP's PAW files here are lighter."}, "values": {"host_band_gap_in_HSE06_eV": 1.48, "stable_charges": [0, -1, -2, -3], "transition_levels": [{"charges": "0/-1", "above_valence_band_eV": 0.39, "below_conduction_band_eV": 1.09}, {"charges": "-1/-2", "above_valence_band_eV": 0.78, "below_conduction_band_eV": 0.7}, {"charges": "-2/-3", "above_valence_band_eV": 1.19, "below_conduction_band_eV": 0.28}], "formation_energy_with_fermi_level_at_valence_band_top_eV": {"+1": 3.69, "0": 3.31, "-1": 3.7, "-2": 4.48, "-3": 5.67}, "formation_energy_with_fermi_level_in_mid_gap_eV": 2.96, "growth_for_these_energies": {"favours_the_defect": "most", "chemical_potentials_from_elements_at_0_K_eV": {"Al": -3.15, "Mo": -2.97}, "in_equilibrium_with": ["elemental S", "solid Al₂S₃ from the Materials Project"]}, "unpaired_electrons": {"0": null, "-1": null, "-2": 1, "-3": 0}, "capture_of_a_carrier": {"check_of_the_relaxation_energy": {"method": "r²SCAN+rVV10 in VASP, on its own structures, corrected for each cell's size", "in_the_first_supercell_at_one_k_point_eV": 0.04, "in_114_atoms_with_four_k_points_eV": 0.02}, "charge_before": 0, "captures": "electron", "zero_phonon_line_eV": 1.09, "relaxation_energy_eV": 0.04, "mean_phonon_energy_meV": null, "huang_rhys_factor": null, "classical_barrier_to_nonradiative_capture_eV": null, "emission_peak_if_radiative_eV": 1.05, "emission_width_at_300_K_eV": 0.1}}, "bader_charges": {"method": "Bader's partition of r²SCAN+rVV10's density in our DFT code, on VASP's structures and spins, in units of e. They are usually much smaller than formal charges.", "by_the_cell's_charge": {"0": {"guest": 2.38, "atom_that_it_replaces": 1.32, "nearest_neighbours": [{"element": "S", "count": 6, "mean_charge": -0.89, "in_the_perfect_crystal": -0.66}]}, "−1": {"guest": 2.38, "atom_that_it_replaces": 1.32, "nearest_neighbours": [{"element": "S", "count": 6, "mean_charge": -0.92, "in_the_perfect_crystal": -0.66}]}, "−2": {"guest": 2.39, "atom_that_it_replaces": 1.32, "nearest_neighbours": [{"element": "S", "count": 6, "mean_charge": -0.95, "in_the_perfect_crystal": -0.66}]}, "−3": {"guest": 2.39, "atom_that_it_replaces": 1.32, "nearest_neighbours": [{"element": "S", "count": 6, "mean_charge": -0.97, "in_the_perfect_crystal": -0.66}]}}}, "second_code": {"method": "Our DFT code repeated the stable states in r²SCAN+rVV10 as single points on VASP's structures and spins, with its own PAW files and its own energies of the elements. It then searched each for a lower electronic state, with the spin free and the atoms held. The structures, the band edges, any change in a larger supercell and any hydrogen-like estimate are taken from the first calculation, so those aren't checked.", "levels_above_valence_band": {"(0/−1)": {"VASP_eV": 0.39, "dft_eV": 0.38, "difference_as_percent_of_the_gap": -0.5}, "(−1/−2)": {"VASP_eV": 0.78, "dft_eV": 0.77, "difference_as_percent_of_the_gap": -1.1}, "(−2/−3)": {"VASP_eV": 1.19, "dft_eV": 1.17, "difference_as_percent_of_the_gap": -1.8}}, "formation_energy_from_the_elements_in_mid_gap": {"VASP_eV": 2.79, "dft_eV": 2.78, "difference_as_percent": -0.4}, "search_by_charge": {"0": "It found no state more than 0.05 eV lower.", "−1": "It found no state more than 0.05 eV lower.", "−2": "It found no state more than 0.05 eV lower.", "−3": "It found no state more than 0.05 eV lower."}}, "g0w0": {"method": "Our DFT code ran G₀W₀ from r²SCAN, without spin–orbit coupling, on the host's own cell, with a k-mesh of 5×5×2, and on the defect's closed shells, with the supercell's 54 sites and one k-point. A closed shell's quasiparticle gives the level with the atoms held, and our own code corrects that for the cell's size, taking its charge as a point. It also adds the change that treating the layers as dielectric slabs makes to r²SCAN+rVV10's level in that cell. VASP's energy of the relaxation that follows is added where an electron leaves, and subtracted where one arrives. A level that takes several electrons at once is the mean of its steps. These levels weren't converged in the cell's size or checked against measurements, and a d or f level can depend strongly on the functional from which G₀W₀ starts.", "host's_gap_eV": 1.41, "levels": {"(−2/−3)": {"r²SCAN+rVV10's_level_as_percent_of_HSE06's_gap": 81, "doubt": "Our DFT code warned of this quasiparticle, or it mixes several of r²SCAN's orbitals.", "G₀W₀'s_level_above_its_valence_band_eV": 1.31, "as_percent_of_its_gap": 93, "steps": [{"from_charge": -3, "to_charge": -2, "G₀W₀'s_level_with_the_atoms_held_eV": 1.41, "r²SCAN+rVV10's_relaxation_energy_eV": 0.02, "change_in_a_larger_supercell_eV": -0.13}]}}}}, "HSE06": {"method": {"name": "HSE06 supercell at one k-point, with the atoms relaxed from where r²SCAN+rVV10 left them after a search in PBEsol, and corrected for its size, with r²SCAN+rVV10's changes of energy in a larger supercell of 114 atoms at four k-points", "program": "Our DFT code, after the semilocal runs in VASP 6.6.1, with our own scripts for the search, the relaxations and the size correction", "known_error": "As it's run here, 22 levels of single acceptors were 0.12 eV from measured ones on average, or 29% of their mean depth. It gave no value for 2 more, which may be the harder ones. The tests of the method as it's run here weren't blind: the calculation, and our rules for which values count, were refined after results on those cases had been seen, though nothing was fitted to them."}, "values": {"host_band_gap_eV": 1.35, "stable_charges": [0, -1, -2, -3], "transition_levels": [{"charges": "0/-1", "above_valence_band_eV": 0.25, "below_conduction_band_eV": 1.1}, {"charges": "-1/-2", "above_valence_band_eV": 0.62, "below_conduction_band_eV": 0.73}, {"charges": "-2/-3", "above_valence_band_eV": 1.02, "below_conduction_band_eV": 0.33}], "capture_of_a_carrier": {"check_of_the_relaxation_energy": {"method": "r²SCAN+rVV10 in VASP, on its own structures, corrected for each cell's size", "in_the_first_supercell_at_one_k_point_eV": 0.04, "in_114_atoms_with_four_k_points_eV": 0.02}, "charge_before": 0, "captures": "electron", "zero_phonon_line_eV": 1.1, "relaxation_energy_eV": 0.02, "mean_phonon_energy_meV": null, "huang_rhys_factor": null, "classical_barrier_to_nonradiative_capture_eV": null, "emission_peak_if_radiative_eV": 1.07, "emission_width_at_300_K_eV": 0.08}}}, "DD-RSH-CAM": {"method": {"name": "DD-RSH-CAM supercell at one k-point, with the atoms relaxed from where r²SCAN+rVV10 left them after a search in PBEsol, and corrected for its size, with r²SCAN+rVV10's changes of energy in a larger supercell of 114 atoms at four k-points", "program": "Our DFT code, after the semilocal runs in VASP 6.6.1, with our own scripts for the search, the relaxations and the size correction", "known_error": "As it's run here, 20 levels of single acceptors were 0.53 eV from measured ones on average, or 122% of their mean depth, and mostly too deep. We count that as a miss. It gave no value for 4 more, which may be the harder ones. The tests of the method as it's run here weren't blind: the calculation, and our rules for which values count, were refined after results on those cases had been seen, though nothing was fitted to them."}, "values": {"host_band_gap_eV": 1.38, "stable_charges": [0, -1, -2, -3], "transition_levels": [{"charges": "0/-1", "above_valence_band_eV": 0.27, "below_conduction_band_eV": 1.11}, {"charges": "-1/-2", "above_valence_band_eV": 0.65, "below_conduction_band_eV": 0.72}, {"charges": "-2/-3", "above_valence_band_eV": 1.05, "below_conduction_band_eV": 0.32}], "capture_of_a_carrier": {"check_of_the_relaxation_energy": {"method": "r²SCAN+rVV10 in VASP, on its own structures, corrected for each cell's size", "in_the_first_supercell_at_one_k_point_eV": 0.04, "in_114_atoms_with_four_k_points_eV": 0.02}, "charge_before": 0, "captures": "electron", "zero_phonon_line_eV": 1.11, "relaxation_energy_eV": 0.03, "mean_phonon_energy_meV": null, "huang_rhys_factor": null, "classical_barrier_to_nonradiative_capture_eV": null, "emission_peak_if_radiative_eV": 1.08, "emission_width_at_300_K_eV": 0.08}}}}, "agreement": "The functionals r²SCAN+rVV10, HSE06 and DD-RSH-CAM agree that this defect can turn negative (an acceptor level), and that it is stable at a charge of 0, −1, −2 and −3. A level counts here however deep it is, and needn't dope the crystal. Of the levels that can be compared, (0/−1) differs most: r²SCAN+rVV10, HSE06 and DD-RSH-CAM put it 26%, 19% and 20% of the way up their gaps, and differ by 7% of the gap. These results aren't independent: the hybrids start from r²SCAN+rVV10's structures and spins, or from each other's, and try no other charge, and r²SCAN+rVV10 takes HSE06's band edges.", "formation_energy_from_the_elements_in_mid_gap": {"about": "The guest comes from its element at 0 K, and any atom that it replaces returns to its own, so no compound limits their chemical potentials. The Fermi level is in the middle of HSE06's gap, and each method has its own lowest charge there. The elements have r²SCAN's structures and magnetic orders in each method, but for weak moments and moves worth under 0.05 eV, and any change that r²SCAN found in a larger supercell is added in each. Unless it's noted otherwise, the r²SCAN and rev-vdW-DF2 values are VASP's, shifted by our DFT code's difference from it on single points in r²SCAN. The HSE06 value comes from the same code and supercells as its levels, with no dispersion forces. The rev-vdW-DF2 value comes from single points in VASP on r²SCAN's structures and spins, at each charge within 0.5 eV of the lowest in r²SCAN. HSE06's and rev-vdW-DF2's formation energies haven't been checked against measurements. The charge in mid-gap is −1 in r²SCAN+rVV10, −2 in HSE06, −2 in rev-vdW-DF2. HSE06's value rests on elemental Mo, and a hybrid is poorly suited to a metal with partly filled d bands.", "r²SCAN+rVV10": {"program": "VASP, shifted towards our DFT code", "charge": -1, "energy_eV": 2.78}, "HSE06": {"program": "our DFT code", "charge": -2, "energy_eV": 2.79, "by_charge_with_fermi_level_at_valence_band_top_eV": {"0": 3.27, "−1": 3.52, "−2": 4.14, "−3": 5.16}}, "rev-vdW-DF2": {"program": "VASP, shifted towards our DFT code", "charge": -2, "energy_eV": 2.71}, "agreement": {"on_the_sign": "they agree", "spread_eV": 0.08, "spread_as_percent_of_the_mean_size": 3}}, "explaining_quantities": {"about": "These are for the first supercell, and the charges that came out stable, except those whose energy is only an estimate. Each functional relaxes from the last one's structure, and stops once it's predicted to gain under 8 meV more (16 in r²SCAN, after its first step), so distances may be a few hundredths of an Å off its own minimum, or still the last one's. One k-point can split bonds that should be equal, by as much as 6% for a soft centre in a narrow gap, and so a splitting of that size doesn't show a real distortion. A guest's move off its site may be false too. Orbitals are Kohn–Sham ones at the supercell's one k-point, which misses the band edges, and count from that functional's own valence-band top with no correction for the cell's charge, so they aren't transition levels. The nearest atoms needn't all be bonded.", "host_band_edges_on_r²SCAN+rVV10's_structure_with_the_mean_potentials_aligned": {"r²SCAN+rVV10": {"valence_band_top_eV": 0.0, "conduction_band_bottom_eV": 1.02}, "HSE06": {"valence_band_top_eV": -0.29, "conduction_band_bottom_eV": 1.19}}, "host_static_permittivity_in_r²SCAN_principal_values": [5.8, 14.8, 14.8], "r²SCAN+rVV10": {"moments_and_shares": "within VASP's atomic spheres", "nearest_atoms_of_the_replaced_atom_Å": {"S": [2.4, 2.4, 2.4, 2.4, 2.4, 2.41]}, "by_charge": {"0": {"is_settled": false, "nearest_atoms_Å": {"S": [2.39, 2.4, 2.41, 2.41, 2.41, 2.41]}, "guest_off_its_site_Å": 0.02, "largest_move_of_a_host_atom_Å": 0.08, "the_cell's_moment_μB": 1, "moment_on_the_guest_μB": 0.0, "highest_filled_orbital": {"eV": -0.37, "percent_on_the_guest": 0}, "lowest_empty_orbital": {"eV": -0.02, "percent_on_the_guest": 0}}, "-1": {"is_settled": false, "no_atom_moved_in_this_functional": true, "nearest_atoms_Å": {"S": [2.39, 2.4, 2.41, 2.41, 2.41, 2.41]}, "guest_off_its_site_Å": 0.03, "largest_move_of_a_host_atom_Å": 0.08, "the_cell's_moment_μB": 2, "moment_on_the_guest_μB": 0.0, "highest_filled_orbital": {"eV": 0.09, "percent_on_the_guest": 1}, "lowest_empty_orbital": {"eV": 0.41, "percent_on_the_guest": 0}}, "-2": {"no_atom_moved_in_this_functional": true, "nearest_atoms_Å": {"S": [2.39, 2.4, 2.4, 2.4, 2.4, 2.4]}, "guest_off_its_site_Å": 0.02, "largest_move_of_a_host_atom_Å": 0.07, "the_cell's_moment_μB": 1, "moment_on_the_guest_μB": 0.0, "highest_filled_orbital": {"eV": 0.55, "percent_on_the_guest": 1}, "lowest_empty_orbital": {"eV": 0.82, "percent_on_the_guest": 1}}, "-3": {"no_atom_moved_in_this_functional": true, "nearest_atoms_Å": {"S": [2.39, 2.39, 2.39, 2.39, 2.39, 2.4]}, "guest_off_its_site_Å": 0.01, "largest_move_of_a_host_atom_Å": 0.07, "the_cell's_moment_μB": 0, "highest_filled_orbital": {"eV": 0.88, "percent_on_the_guest": 1}, "lowest_empty_orbital": {"eV": 1.1, "percent_on_the_guest": 0}}}}, "HSE06": {"moments_and_shares": "Hirshfeld's and Voronoi's, in our DFT code", "nearest_atoms_of_the_replaced_atom_Å": {"S": [2.39, 2.39, 2.39, 2.39, 2.39, 2.39]}, "by_charge": {"0": {"nearest_atoms_Å": {"S": [2.39, 2.39, 2.4, 2.4, 2.4, 2.41]}, "guest_off_its_site_Å": 0.02, "largest_move_of_a_host_atom_Å": 0.08, "the_cell's_moment_μB": 1, "moment_on_the_guest_μB": 0.03, "highest_filled_orbital": {"eV": -0.44, "percent_on_the_guest": 1}, "lowest_empty_orbital": {"eV": 0.37, "percent_on_the_guest": 3}}, "-1": {"no_atom_moved_in_this_functional": true, "nearest_atoms_Å": {"S": [2.38, 2.38, 2.39, 2.4, 2.4, 2.4]}, "guest_off_its_site_Å": 0.03, "largest_move_of_a_host_atom_Å": 0.08, "the_cell's_moment_μB": 2, "moment_on_the_guest_μB": 0.05, "highest_filled_orbital": {"eV": 0.08, "percent_on_the_guest": 2}, "lowest_empty_orbital": {"eV": 0.87, "percent_on_the_guest": 3}}, "-2": {"nearest_atoms_Å": {"S": [2.37, 2.38, 2.38, 2.39, 2.39, 2.39]}, "guest_off_its_site_Å": 0.02, "largest_move_of_a_host_atom_Å": 0.08, "the_cell's_moment_μB": 1, "moment_on_the_guest_μB": 0.03, "highest_filled_orbital": {"eV": 0.57, "percent_on_the_guest": 3}, "lowest_empty_orbital": {"eV": 1.34, "percent_on_the_guest": 3}}, "-3": {"nearest_atoms_Å": {"S": [2.37, 2.37, 2.37, 2.37, 2.38, 2.38]}, "guest_off_its_site_Å": 0.01, "largest_move_of_a_host_atom_Å": 0.06, "the_cell's_moment_μB": 0, "highest_filled_orbital": {"eV": 1.0, "percent_on_the_guest": 3}, "lowest_empty_orbital": {"eV": 1.4, "percent_on_the_guest": 0}}}}, "DD-RSH-CAM": {"moments_and_shares": "Hirshfeld's and Voronoi's, in our DFT code", "nearest_atoms_of_the_replaced_atom_Å": {"S": [2.39, 2.39, 2.39, 2.39, 2.39, 2.39]}, "by_charge": {"0": {"nearest_atoms_Å": {"S": [2.39, 2.39, 2.4, 2.4, 2.4, 2.41]}, "guest_off_its_site_Å": 0.02, "largest_move_of_a_host_atom_Å": 0.08, "the_cell's_moment_μB": 1, "moment_on_the_guest_μB": 0.03, "highest_filled_orbital": {"eV": -0.43, "percent_on_the_guest": 1}, "lowest_empty_orbital": {"eV": 0.39, "percent_on_the_guest": 3}}, "-1": {"no_atom_moved_in_this_functional": true, "nearest_atoms_Å": {"S": [2.38, 2.38, 2.39, 2.4, 2.4, 2.4]}, "guest_off_its_site_Å": 0.03, "largest_move_of_a_host_atom_Å": 0.08, "the_cell's_moment_μB": 2, "moment_on_the_guest_μB": 0.05, "highest_filled_orbital": {"eV": 0.08, "percent_on_the_guest": 3}, "lowest_empty_orbital": {"eV": 0.88, "percent_on_the_guest": 3}}, "-2": {"nearest_atoms_Å": {"S": [2.37, 2.38, 2.38, 2.39, 2.39, 2.39]}, "guest_off_its_site_Å": 0.02, "largest_move_of_a_host_atom_Å": 0.08, "the_cell's_moment_μB": 1, "moment_on_the_guest_μB": 0.03, "highest_filled_orbital": {"eV": 0.56, "percent_on_the_guest": 3}, "lowest_empty_orbital": {"eV": 1.33, "percent_on_the_guest": 3}}, "-3": {"no_atom_moved_in_this_functional": true, "nearest_atoms_Å": {"S": [2.37, 2.37, 2.38, 2.38, 2.38, 2.39]}, "guest_off_its_site_Å": 0.01, "largest_move_of_a_host_atom_Å": 0.07, "the_cell's_moment_μB": 0, "highest_filled_orbital": {"eV": 0.96, "percent_on_the_guest": 3}, "lowest_empty_orbital": {"eV": 1.44, "percent_on_the_guest": 0}}}}}, "structure": {"host": {"relaxed_in": "r²SCAN+rVV10", "relaxed_by": "our DFT code", "cell": {"a": 3.173, "c": 12.436}, "sites": [["Mo", "2c", "1/3", "2/3", 0.25], ["S", "4f", "1/3", "2/3", 0.6249]], "starting_structure": "a measured one from the Crystallography Open Database"}, "defect_in_r²SCAN+rVV10": {"supercell_vectors_Å": [[9.52, 0.0, 0.0], [4.76, 8.244, 0.0], [0.0, 0.0, 12.436]], "the_16_nearest_atoms_from_the_guest_by_charge_Å": {"0, not settled": [["S", -1.6, -0.92, 1.53], ["S", -1.59, -0.92, -1.54], ["S", 1.59, -0.96, 1.53], ["S", -0.03, 1.86, 1.53], ["S", -0.03, 1.86, -1.54], ["S", 1.59, -0.96, -1.54], ["Mo", 3.2, -0.02, -0.01], ["Mo", 1.56, 2.79, -0.01], ["Mo", -3.23, 0.0, -0.01], ["Mo", -1.65, -2.79, -0.01], ["Mo", -1.63, 2.8, -0.01], ["Mo", 1.63, -2.81, -0.01], ["S", 3.14, 1.82, 1.54], ["S", 3.14, 1.82, -1.55], ["S", -0.02, -3.65, 1.54], ["S", -0.02, -3.65, -1.55]], "-1, not settled": [["S", -1.59, -0.93, 1.52], ["S", -1.59, -0.93, -1.53], ["S", -0.03, 1.86, 1.53], ["S", 1.6, -0.96, 1.53], ["S", -0.03, 1.86, -1.54], ["S", 1.59, -0.96, -1.54], ["Mo", 1.56, 2.81, -0.01], ["Mo", 3.22, -0.06, -0.01], ["Mo", -1.64, 2.79, -0.01], ["Mo", -3.24, -0.02, -0.01], ["Mo", -1.63, -2.81, 0.0], ["Mo", 1.61, -2.83, -0.01], ["S", 3.12, 1.8, 1.53], ["S", 3.12, 1.8, -1.54], ["S", -3.19, 1.82, 1.54], ["S", -3.19, 1.82, -1.55]], "-2": [["S", -0.02, 1.84, 1.53], ["S", 1.59, -0.95, 1.52], ["S", -0.02, 1.84, -1.53], ["S", -1.6, -0.94, 1.52], ["S", -1.6, -0.93, -1.53], ["S", 1.59, -0.95, -1.53], ["Mo", 1.6, 2.78, -0.01], ["Mo", 3.21, -0.01, -0.01], ["Mo", -1.61, 2.8, -0.01], ["Mo", 1.63, -2.8, -0.01], ["Mo", -3.24, -0.01, -0.01], ["Mo", -1.64, -2.81, -0.01], ["S", 3.17, 1.83, 1.54], ["S", -3.17, 1.83, 1.54], ["S", 3.17, 1.82, -1.55], ["S", 0.0, -3.66, 1.54]], "-3": [["S", -1.59, -0.92, 1.52], ["S", -0.01, 1.84, 1.52], ["S", -1.59, -0.92, -1.53], ["S", 1.58, -0.93, -1.53], ["S", 1.59, -0.93, 1.52], ["S", -0.01, 1.84, -1.54], ["Mo", -1.61, 2.79, -0.01], ["Mo", 1.59, 2.8, -0.01], ["Mo", 1.61, -2.79, 0.0], ["Mo", 3.23, -0.03, -0.01], ["Mo", -3.25, -0.01, -0.01], ["Mo", -1.63, -2.81, -0.01], ["S", 3.16, 1.82, 1.53], ["S", 3.16, 1.82, -1.55], ["S", -3.17, 1.83, 1.53], ["S", -3.17, 1.83, -1.55]]}}}, "notes": {"on all the methods": ["Charges from +1 to −3 were calculated, in a supercell of 54 atoms whose images lie 9.5 Å apart. There, at one mean-value k-point, away from Γ, VASP relaxed 42 defect structures with PBEsol, and then, with r²SCAN+rVV10, the best at each charge that the defect held. A relaxation stops, often at its first step in the second functional, once it is predicted to gain under 4 meV more in the first or 8 meV in the second (16 after its first step), and that gain is counted. One that runs out of steps may have up to 50 meV left. The size correction (after Kumagai and Oba) uses a static permittivity of 5.8 to 14.8 by axis. That correction takes the crystal as uniform, and served for the search's comparisons of sites, structures and spins in PBEsol and r²SCAN+rVV10, and for relaxation energies. For the formation energies and levels it was then replaced, in each functional and supercell, by a like correction for a Gaussian charge in a stack of dielectric slabs, one for each layer, with 0.7 Å of vacuum between them and the same overall permittivities. That includes a dipole across the nearest gap between layers, whose size was matched to the far atoms' potentials. None of the tests against measurements used the slabs. Of the structures in PBEsol, 20 began from random distortions, at charges of +1, 0, −1, −2 and −3. Where PBEsol left other forms near the best there, the lowest few were relaxed in r²SCAN+rVV10 too. That stage found no clearly lower state that is counted.", "This Al has its usual valence at a charge of −1, so at −3 the last electrons may be trapped on the host's atoms beside it.", "Only the nearest neighbours are listed, so longer bonds may be left out.", "Every value leaves out spin–orbit coupling, which in r²SCAN+rVV10 hardly changes the host's gap.", "The host was relaxed with its symmetry kept. On a coarser k-mesh that both codes took, VASP's gap with the supercell's PAW files differs from our DFT code's in HSE06 by +0.013 eV (+0.9%), and in DD-RSH-CAM by +0.011 eV (+0.7%).", "DD-RSH-CAM's share of exact exchange comes from the electronic permittivity in r²SCAN, and wasn't made self-consistent. Fitted to the screening in the random-phase approximation on r²SCAN's bands, its inverse range is 1.39 Å⁻¹.", "The search can still miss a lower structure. In 91 settled defects of a random sample, twelve further random starting structures at each charge that they held lowered the least energy at some Fermi level by over 0.1 eV in 11, in r²SCAN's first supercell. The median of those falls was 0.4 eV (17% of the gap), and the largest 1.9 eV. Counting unstable charges too, 27 of 424 states fell by over 0.1 eV. This record's values include no such further random structures.", "To scale any error here, 0.1 eV is 6.8% of this crystal's gap in HSE06. The tests and other runs of ours that the methods' notes cite mostly used earlier builds of the programs."], "on r²SCAN+rVV10": ["Aligned by the mean electrostatic potential, HSE06's valence-band top lies 0.29 eV below r²SCAN+rVV10's, and its conduction-band bottom 0.17 eV above r²SCAN+rVV10's, whose gap is 1.02 eV with the supercell's settings. Unless it is said below, a deep level stays put while those edges move, so its depth changes by that edge's shift.", "With r²SCAN+rVV10, VASP also relaxed the states that are stable or nearly so in a larger supercell, of 114 atoms whose images lie 13.8 Å apart, and corrected them likewise. That changed their energies by −0.03 eV at 0, 0.00 eV at −1, −0.01 eV at −2 and −0.13 eV at −3. In that cell they and the perfect crystal were last relaxed with four k-points in place of one, which by itself changed their energies by up to 0.01 eV. The results include those changes, while the structures and the relaxation that follows a capture are the first cell's. Any other charge takes the change of the nearest one that was repeated. Counting from the valence-band top, the first cell alone gave (0/−1) at 0.37 eV; (−1/−2) at 0.78 eV; (−2/−3) at 1.32 eV. A still larger cell might move (−2/−3) by up to as much again, either way.", "No positive state was found to be stable in the gap (though the crossing (+1/0) lies only 0.39 eV inside the valence band).", "At a charge of −1, with two unpaired electrons and 76% of the atoms' spin on four Mo, it has 6 S at 2.41 Å, where Mo had 6 S at 2.40 Å. At a charge of 0, with one unpaired electron and 90% of the atoms' spin on six Mo, it has 6 S at 2.41 Å, where Mo had 6 S at 2.40 Å. At a charge of −2, with one unpaired electron and 75% of the atoms' spin on four Mo, it has 6 S at 2.40 Å, where Mo had 6 S at 2.40 Å. At a charge of −3, it has 6 S at 2.39 Å, where Mo had 6 S at 2.40 Å.", "At a charge of 0 the defect can capture an electron from the conduction-band bottom, which frees 1.09 eV. The atoms then move, by 0.6 amu^½ Å in mass-weighted distance, and give 0.04 eV to phonons, so the emission peaks at 1.05 eV. They relax too little within the cell for the phonons' energy to be told from noise, but by a classical estimate the band is 0.10 eV wide at half its height at 300 K. As it came, that energy is 34 meV, for a Huang–Rhys factor of 1.0, which is only for information. The two states' parabolas cross 7.8 eV up, which is the classical barrier to capture without light. Any error in HSE06's gap passes into these energies. With so little relaxation the barrier can't be told from noise either. In our tests of an earlier version of this method in GaN, emission peaks were 0.15 to 0.9 eV too low, or 4 to 26% of its gap.", "Each layer's mean position in its plane was held, since in a supercell one defect can make whole layers slide, as it couldn't in a large crystal. The spin isn't settled, since in the first supercell, with three unpaired electrons the charge of 0 lies only about 0.01 eV higher than with one; and with no unpaired electrons the charge of −1 lies only about 0.02 eV higher than with two. That near the conduction-band bottom, and at so high a charge, (−2/−3) may not lie in the gap at all, given the error of the correction for the cell's size. No sure result came of the search for a distortion that traps a hole at a charge of −3, so a lower state at a charge of −2 may have been missed.", "At a charge of +1, where it isn't stable, the last carriers may be the band's own, which only so small a cell holds near the defect.", "The chemical potentials rest on energies at 0 K in r²SCAN+rVV10, by our DFT code, of the elements, the host and any competing phases, each relaxed within its symmetry and searched for lower magnetic states in small cells. Those phases were picked from lists of known and predicted crystals by earlier calculations and learned potentials' estimates, so one may have been missed. Unmeasured cells that seem to be only the host with a little of the guest weren't counted."], "on HSE06": ["Our DFT code then relaxed the perfect cell and seven of the defect's structures in HSE06, on the same lattice but without dispersion forces. The perfect cell's atoms moved by up to 0.02 Å, which gained 0.14 eV, and the defect's structures were given the same moves beforehand. The valence-band top and the gap of 1.35 eV are HSE06's by our DFT code for the crystal's own cell, whose atoms were relaxed likewise, but on a k-mesh and with its symmetry kept. That narrowed the gap by 0.13 eV.", "At each structure's end our DFT code searched for a lower electronic state, with the net spin free. The atoms were held in that search, so it can miss a state that is lower only once they have moved. For the states that count it found none more than 0.03 eV lower.", "With r²SCAN+rVV10, VASP also relaxed the states that are stable or nearly so in a larger supercell, of 114 atoms whose images lie 13.8 Å apart, and corrected them likewise. That changed their energies by −0.03 eV at 0, 0.00 eV at −1, −0.01 eV at −2 and −0.13 eV at −3. In that cell they and the perfect crystal were last relaxed with four k-points in place of one, which by itself changed their energies by up to 0.01 eV. HSE06 wasn't run in that cell, and its energies at those charges are given the same changes. A still larger cell might move a level by up to as much again, either way. Any other charge takes the change of the nearest one that was repeated.", "As the Fermi level rises through the gap, the defect's charge goes from 0 to −1, then −2, then −3. (0/−1) lies 0.25 eV above the valence-band top and 1.10 eV below the conduction-band bottom. (−1/−2) lies 0.62 eV above the valence-band top and 0.73 eV below the conduction-band bottom. (−2/−3) lies 1.02 eV above the valence-band top and 0.33 eV below the conduction-band bottom. No positive state was found to be stable in the gap.", "Counting from the valence-band top, the study from r²SCAN+rVV10's energies, in HSE06's gap of 1.48 eV on r²SCAN's structure, has (0/−1) at 0.39 eV; (−1/−2) at 0.78 eV; (−2/−3) at 1.19 eV.", "At a charge of −1, with two unpaired electrons and 70% of the atoms' spin on four Mo, it has 6 S at 2.39 Å, where Mo had 6 S at 2.39 Å. At a charge of 0, with one unpaired electron and 89% of the atoms' spin on six Mo, it has 6 S at 2.40 Å, where Mo had 6 S at 2.39 Å. At a charge of −2, with one unpaired electron and 74% of the atoms' spin on three Mo, it has 6 S at 2.38 Å, where Mo had 6 S at 2.39 Å. At a charge of −3, it has 6 S at 2.37 Å, where Mo had 6 S at 2.39 Å.", "In HSE06 some of the charge is in a band at a charge of +1, so that state is left out.", "The defect's own relaxation in HSE06 gained 0.01 eV at 0, 0.00 eV at −1, 0.02 eV at −2 and 0.01 eV at −3.", "At a charge of 0 the defect can capture an electron from the conduction-band bottom, which frees 1.10 eV. The atoms then move, by 0.5 amu^½ Å in mass-weighted distance, and give 0.02 eV to phonons, so the emission peaks at 1.07 eV. They relax too little within the cell for the phonons' energy to be told from noise, but by a classical estimate the band is 0.08 eV wide at half its height at 300 K. As it came, that energy is 37 meV, for a Huang–Rhys factor of 0.7, which is only for information. The two states' parabolas cross 11.6 eV up, which is the classical barrier to capture without light. Any error in HSE06's gap passes into these energies. With so little relaxation the barrier can't be told from noise either. This hybrid's light, as it's calculated here, wasn't checked against measurement.", "Each layer's mean position in its plane was held, since in a supercell one defect can make whole layers slide, as it couldn't in a large crystal. No sure result came of the search for a distortion that traps a hole at a charge of −3, so a lower state at a charge of −2 may have been missed."], "on DD-RSH-CAM": ["Our DFT code then relaxed the perfect cell and seven of the defect's structures in DD-RSH-CAM, on the same lattice but without dispersion forces. The perfect cell's atoms moved by up to 0.02 Å, which gained 0.14 eV, and the defect's structures were given the same moves beforehand. The valence-band top and the gap of 1.38 eV are DD-RSH-CAM's by our DFT code for the crystal's own cell, whose atoms were relaxed likewise, but on a k-mesh and with its symmetry kept. That narrowed the gap by 0.11 eV. DD-RSH-CAM's share of exact exchange falls from 100% at short range to 8% at long range, which is the inverse of the crystal's electronic permittivity, and is half way between at 0.3 Å. Where a band edge is made of d levels whose shell isn't full, DD-RSH-CAM's gap can be far too wide: by 1 to 3 eV in the monoxides from MnO to NiO (Liu et al., 2020, J. Phys.: Condens. Matter 32, 015502). In our tests it is 0.7 eV too wide in TiO₂, whose shell is empty, and in LiCoO₂, whose cobalt has no moment, it is 6.5 eV where HSE06 gives 4.2.", "At each structure's end our DFT code searched for a lower electronic state, with the net spin free. The atoms were held in that search, so it can miss a state that is lower only once they have moved. For the states that count it found none more than 0.03 eV lower.", "With r²SCAN+rVV10, VASP also relaxed the states that are stable or nearly so in a larger supercell, of 114 atoms whose images lie 13.8 Å apart, and corrected them likewise. That changed their energies by −0.03 eV at 0, 0.00 eV at −1, −0.01 eV at −2 and −0.13 eV at −3. In that cell they and the perfect crystal were last relaxed with four k-points in place of one, which by itself changed their energies by up to 0.01 eV. DD-RSH-CAM wasn't run in that cell, and its energies at those charges are given the same changes. A still larger cell might move a level by up to as much again, either way. Any other charge takes the change of the nearest one that was repeated.", "As the Fermi level rises through the gap, the defect's charge goes from 0 to −1, then −2, then −3. (0/−1) lies 0.27 eV above the valence-band top and 1.11 eV below the conduction-band bottom. (−1/−2) lies 0.65 eV above the valence-band top and 0.72 eV below the conduction-band bottom. (−2/−3) lies 1.05 eV above the valence-band top and 0.32 eV below the conduction-band bottom. No positive state was found to be stable in the gap.", "Counting from the valence-band top, the study from r²SCAN+rVV10's energies, in HSE06's gap of 1.5 eV, has (0/−1) at 0.39 eV; (−1/−2) at 0.78 eV; (−2/−3) at 1.19 eV. That puts (0/−1) 1.09 eV, (−1/−2) 0.70 eV and (−2/−3) 0.28 eV below HSE06's conduction-band bottom.", "At a charge of −1, with two unpaired electrons and 72% of the atoms' spin on four Mo, it has 6 S at 2.39 Å, where Mo had 6 S at 2.39 Å. At a charge of 0, with one unpaired electron and 88% of the atoms' spin on six Mo, it has 6 S at 2.40 Å, where Mo had 6 S at 2.39 Å. At a charge of −2, with one unpaired electron and 74% of the atoms' spin on three Mo, it has 6 S at 2.38 Å, where Mo had 6 S at 2.39 Å. At a charge of −3, it has 6 S at 2.38 Å, where Mo had 6 S at 2.39 Å.", "In DD-RSH-CAM some of the charge is in a band at a charge of +1, so that state is left out.", "The defect's own relaxation in DD-RSH-CAM gained 0.01 eV at 0, 0.00 eV at −1, 0.01 eV at −2 and 0.00 eV at −3.", "At a charge of 0 the defect can capture an electron from the conduction-band bottom, which frees 1.11 eV. The atoms then move, by 0.5 amu^½ Å in mass-weighted distance, and give 0.03 eV to phonons, so the emission peaks at 1.08 eV. They relax too little within the cell for the phonons' energy to be told from noise, but by a classical estimate the band is 0.08 eV wide at half its height at 300 K. As it came, that energy is 36 meV, for a Huang–Rhys factor of 0.7, which is only for information. The two states' parabolas cross 11.6 eV up, which is the classical barrier to capture without light. Any error in DD-RSH-CAM's gap passes into these energies. With so little relaxation the barrier can't be told from noise either. This hybrid's light, as it's calculated here, wasn't checked against measurement.", "Each layer's mean position in its plane was held, since in a supercell one defect can make whole layers slide, as it couldn't in a large crystal. No sure result came of the search for a distortion that traps a hole at a charge of −3, so a lower state at a charge of −2 may have been missed."]}, "run_times": ["HSE06 single point, with a search for lower states, in our DFT code (54 atoms): 177 s on 8 vCPUs (AMD EPYC).", "HSE06 relaxation, with a search for lower states, in our DFT code (54 atoms): 97 s on 8 vCPUs (AMD EPYC).", "HSE06 band edges of the host in our DFT code (6 atoms): 6 s on 16 vCPUs (AMD EPYC).", "HSE06 relaxation of the host's own cell in our DFT code (6 atoms): 13 s on 8 vCPUs (AMD EPYC).", "HSE06 band edges of the host in our DFT code (6 atoms): 16 s on 8 vCPUs (Intel Xeon).", "HSE06 relaxation, with a search for lower states, in our DFT code, 7 runs (54 atoms): 14 to 32 s each on one H200.", "DD-RSH-CAM single point, with a search for lower states, in our DFT code (54 atoms): 197 s on 8 vCPUs (AMD EPYC).", "DD-RSH-CAM relaxation, with a search for lower states, in our DFT code (54 atoms): 165 s on 8 vCPUs (AMD EPYC).", "DD-RSH-CAM band edges of the host in our DFT code (6 atoms): 6 s on 16 vCPUs (AMD EPYC).", "DD-RSH-CAM relaxation of the host's own cell in our DFT code (6 atoms): 11 s on 8 vCPUs (AMD EPYC).", "DD-RSH-CAM band edges of the host in our DFT code (6 atoms): 17 s on 8 vCPUs (Intel Xeon).", "DD-RSH-CAM relaxation, with a search for lower states, in our DFT code, 7 runs (54 atoms): 20 to 39 s each on one H200.", "HSE06 single point, with a search for lower states, in our DFT code (54 atoms): 15 s on one H200.", "DD-RSH-CAM single point, with a search for lower states, in our DFT code (54 atoms): 21 s on one H200.", "HSE06 single point of a reference in our DFT code, 2 runs (1 atoms): 11 s each on 8 vCPUs (AMD EPYC).", "r²SCAN+rVV10 single point, with a search for lower states, in our DFT code, 5 runs (54 atoms): 62 to 193 s each on 8 vCPUs (AMD EPYC, Intel Xeon).", "r²SCAN+rVV10 single point of a reference in our DFT code, 2 runs (1 atoms): 2 to 4 s each on 8 vCPUs (AMD EPYC).", "G₀W₀ of the host in our DFT code (6 atoms): 5 s on 32 vCPUs (AMD EPYC).", "G₀W₀ of a doped supercell in our DFT code (54 atoms): 47 s on 16 vCPUs (AMD EPYC)."]}